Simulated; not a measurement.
{"material": "amorphous Sb₃₇Ge₂₃Te₄₀", "family": "selector and phase-change alloys", "design": {"base": "Te", "second": "Sb", "second_percent": 37, "third": "Ge", "third_percent": 23, "fourth": null, "fourth_percent": 0}, "nominal_atomic_percent": {"Ge": 23.0, "Sb": 37.0, "Te": 40.0}, "method": "One cell of this glass, which learned potentials quenched from the melt and DFT then relaxed. One cell's values scatter about the glass's. The melts were cooled under a load, which was chosen to bring six trial glasses near their measured densities. So fast a quench leaves more disorder than a real glass has, and the composition may really crystallise or unmix. VASP then calculated the cells in r²SCAN+rVV10 at one k-point, without spin. A cell counts as relaxed if no force is over 0.15 eV/Å. A learned potential proposes how the ions follow a strain or a field, and directions in which it slides are pinned. That can leave one cell's modulus a fifth too high. The moduli are Voigt's averages, an upper bound. Neighbours are counted within 0.4 Å of the sum of their covalent radii but not across four-membered rings, and their means are over the atoms. The mean bond length averages each kind of bond's median. The formation energy is from the elements' crystals and molecules, whose runs had their own cutoff and k-meshes, with no correction. The electrons' responses are plain r²SCAN's. The spectrum is of independent electrons on a finer mesh, with the empty bands raised by HSE06's shift. Tauc's line is fitted where α is 100,000 to 400,000 per cm. The index is at 1550 nm, from that spectrum alone. The index leaves out the defects' absorption, below the Tauc gap or under 0.25 eV in r²SCAN. A nearly gapless cell's index can be a fifth from the others'.", "check_against_measurements": {"summary": "Against measurements on chalcogenide films and glasses, this method's mean error, and its root-mean-square error in a change, were: density 3% low and 4% (32 cases, and 1 with no value); Young's modulus 14% low and 20% (32 cases); index 7% high and 11% (18 cases); dielectric constant κ 4% high and 24% (8 cases, and 2 with no value); Tauc gap 22% low and 29% (27 cases). Over amorphous materials of all sorts, they were 1% high and 2% for 50 bond lengths, and 1% high and 13% for 53 coordination numbers. Between like materials the Tauc gap did no better than predicting no change. There were too few cases to judge dielectric constant κ. No formation energy or thermal conductivity was compared.", "properties": {"density": {"bar": "met", "least_change_taken_as_resolved": "10%"}, "Young's modulus": {"bar": "missed, with an error in a change of 20%, against a bar of 13% and 44% for predicting no change", "least_change_taken_as_resolved": "22%"}, "refractive index": {"bar": "missed, with an error in a change of 11%, against a bar of 3.5% and 22% for predicting no change", "least_change_taken_as_resolved": "13%"}, "mean bond length": {"bar": "missed, with an error in a change of 2.7% among films, against a bar of 2% and 22% for predicting no change", "least_change_taken_as_resolved": "4%"}, "mean coordination number": {"bar": "missed, with an error in a change of 13% (15% among films), against a bar of 10% and 69% for predicting no change", "least_change_taken_as_resolved": "17%"}}, "failed": {"Tauc gap, between like materials": "an error in a change of 29%, against a bar of 9% and 24% for predicting no change"}}, "atoms_in_the_cell": {"Ge": 23, "Sb": 36, "Te": 39}, "density_g_per_cm3": 5.846, "youngs_modulus_gpa": 27.83, "mean_coordination": 2.98, "mean_bond_length_angstrom": 2.787, "formation_energy_ev_per_atom": 0.074, "bulk_modulus_gpa": 21.684, "shear_modulus_gpa": 10.82, "failures": [], "structure_from_the_learned_potential": {"cubic_cell_side_angstrom": 14.519, "positions_angstrom": {"Ge": [[8.008, 4.36, 7.593], [5.586, 4.058, 8.034], [8.486, 6.789, 7.592], [13.781, 3.947, 12.692], [12.014, 0.756, 6.257], [2.553, 2.578, 6.857], [3.935, 3.319, 12.299], [8.827, 6.56, 11.469], [8.548, 3.832, 5.146], [12.41, 0.3, 2.992], [12.037, 5.415, 13.698], [2.406, 13.859, 0.733], [0.564, 3.92, 3.083], [5.386, 1.254, 3.21], [12.525, 4.047, 2.865], [3.109, 2.616, 0.088], [10.15, 7.043, 9.377], [13.572, 1.682, 13.912], [6.259, 5.068, 0.688], [2.221, 4.788, 7.935], [4.456, 2.564, 9.903], [10.927, 13.866, 13.727], [8.48, 4.727, 1.814]], "Sb": [[0.525, 12.855, 6.946], [1.138, 6.451, 4.153], [11.295, 9.452, 9.036], [5.427, 14.322, 7.592], [9.631, 3.2, 9.384], [3.021, 5.802, 12.163], [13.386, 14.137, 10.326], [1.029, 4.915, 10.302], [12.358, 10.226, 14.481], [11.258, 11.234, 4.346], [7.705, 13.713, 11.42], [6.73, 9.057, 2.602], [0.086, 7.567, 9.518], [4.87, 10.798, 13.483], [1.907, 12.834, 12.783], [0.597, 8.443, 12.239], [2.913, 0.686, 8.715], [4.71, 13.363, 12.074], [6.529, 8.242, 8.685], [2.03, 10.066, 0.309], [5.76, 7.722, 0.091], [4.319, 6.395, 7.52], [6.142, 11.796, 1.763], [10.172, 13.602, 9.707], [6.599, 13.387, 4.147], [9.678, 7.618, 5.338], [4.187, 8.904, 3.944], [0.325, 2.523, 5.408], [2.246, 11.332, 9.812], [8.382, 10.251, 5.397], [0.979, 1.591, 1.378], [7.886, 10.765, 12.705], [4.012, 6.089, 4.633], [14.087, 11.507, 3.322], [8.851, 12.082, 0.731], [2.278, 8.965, 8.118]], "Te": [[1.02, 0.841, 11.878], [6.415, 3.524, 13.096], [6.881, 1.525, 10.019], [11.203, 4.127, 5.208], [11.801, 5.067, 9.191], [11.432, 2.218, 1.285], [5.292, 12.07, 9.464], [11.785, 6.228, 1.674], [4.148, 12.925, 5.436], [2.761, 11.855, 2.425], [13.305, 13.047, 1.024], [8.395, 0.409, 13.896], [11.386, 1.121, 11.613], [10.727, 11.609, 12.131], [12.217, 12.589, 6.928], [9.589, 0.948, 7.492], [3.575, 9.286, 11.301], [0.966, 14.394, 4.504], [10.262, 9.685, 1.824], [7.373, 5.929, 4.018], [3.062, 7.619, 1.302], [1.072, 5.158, 14.176], [4.811, 0.451, 0.481], [12.127, 8.6, 6.518], [12.206, 7.837, 12.604], [9.673, 4.506, 12.885], [6.419, 6.007, 10.671], [8.682, 8.147, 13.581], [14.11, 10.815, 11.077], [1.063, 10.265, 5.856], [7.971, 2.243, 3.0], [8.828, 10.732, 8.312], [5.632, 9.888, 6.336], [13.662, 1.566, 8.299], [10.023, 13.633, 3.459], [4.94, 2.71, 5.792], [4.14, 4.175, 1.969], [14.148, 9.025, 1.963], [0.105, 5.656, 6.666]]}}, "structure_relaxed_by_dft": {"cubic_cell_side_angstrom": 14.633, "positions_angstrom": {"Ge": [[8.04, 4.408, 7.566], [5.617, 4.223, 8.218], [8.516, 6.834, 7.604], [13.799, 4.0, 12.832], [12.098, 0.631, 6.316], [2.629, 2.649, 6.817], [3.873, 3.177, 12.499], [8.819, 6.634, 11.535], [8.631, 3.965, 5.146], [12.624, 0.389, 2.984], [12.002, 5.431, 13.841], [2.324, 13.957, 0.566], [0.547, 3.865, 3.045], [5.304, 0.924, 3.449], [12.555, 4.037, 2.911], [3.166, 2.478, 0.23], [10.136, 7.063, 9.443], [13.661, 1.768, 14.078], [6.181, 5.132, 0.778], [2.233, 4.785, 8.01], [4.486, 2.525, 10.046], [11.309, 14.221, 13.729], [8.488, 4.796, 1.852]], "Sb": [[0.537, 12.971, 7.278], [1.102, 6.41, 4.118], [11.32, 9.468, 9.164], [5.55, 0.001, 7.564], [9.65, 3.254, 9.351], [2.896, 5.625, 12.127], [13.657, 14.414, 10.449], [0.901, 4.553, 10.353], [12.557, 10.216, 0.218], [11.48, 11.321, 4.632], [7.751, 13.863, 11.571], [6.747, 9.143, 2.476], [14.452, 7.256, 9.818], [5.078, 10.906, 13.336], [1.814, 13.02, 12.614], [0.389, 8.281, 12.466], [2.979, 0.705, 8.641], [4.621, 13.543, 12.046], [6.484, 8.273, 8.649], [2.455, 10.397, 0.009], [5.721, 7.797, 0.038], [4.216, 6.549, 7.502], [6.307, 11.885, 1.644], [10.212, 13.676, 9.849], [6.812, 13.326, 4.11], [9.819, 7.657, 5.403], [4.181, 9.139, 3.834], [0.338, 2.528, 5.422], [2.334, 11.054, 9.876], [8.485, 10.302, 5.492], [0.943, 1.559, 1.456], [8.392, 10.933, 12.837], [3.978, 6.309, 4.556], [14.283, 11.459, 3.504], [9.076, 12.192, 0.816], [1.956, 8.634, 8.255]], "Te": [[1.08, 1.101, 11.969], [6.347, 3.586, 13.281], [6.96, 1.583, 10.145], [11.273, 4.124, 5.281], [11.853, 5.114, 9.227], [11.451, 2.232, 1.282], [5.425, 12.397, 9.501], [11.752, 6.224, 1.706], [4.203, 13.434, 5.197], [2.785, 11.975, 2.294], [13.457, 13.036, 1.227], [8.655, 0.403, 13.983], [11.488, 1.21, 11.514], [11.103, 11.811, 12.198], [12.304, 12.616, 7.2], [9.65, 0.97, 7.547], [3.836, 9.195, 11.375], [0.679, 14.341, 4.783], [10.353, 9.774, 1.951], [7.491, 6.116, 4.069], [3.089, 7.859, 1.14], [0.871, 5.556, 14.163], [4.81, 0.405, 0.593], [12.286, 8.712, 6.68], [12.177, 7.929, 12.828], [9.667, 4.553, 12.939], [6.417, 6.105, 10.675], [8.821, 8.214, 13.678], [14.272, 10.609, 10.709], [1.134, 10.371, 6.079], [8.032, 2.377, 3.126], [8.87, 10.793, 8.333], [5.668, 10.008, 6.21], [13.831, 1.579, 8.299], [10.346, 13.809, 3.813], [5.044, 2.924, 5.827], [4.032, 4.233, 2.039], [14.202, 8.945, 2.224], [0.157, 5.773, 6.693]]}}, "run_times": ["melt and quench on a learned NEP in LAMMPS, and an anneal on PET-MAD-S 1.6, 6 runs (97 to 102 atoms): 704 to 1,115 s each on 4 vCPUs (AMD EPYC, Intel Xeon).", "r²SCAN+rVV10 relaxation in VASP, 6 runs (97 to 102 atoms): 631 to 1,712 s each on 16 vCPUs (AMD EPYC, Intel Xeon).", "a step, with no result, 4 runs: 82 to 9,772 s each on 16 vCPUs (AMD EPYC).", "r²SCAN+rVV10 elastic constants in VASP, 6 runs (97 to 102 atoms): 834 to 1,940 s each on 16 vCPUs (AMD EPYC, Intel Xeon).", "HSE06 levels in VASP, 4 runs (97 to 102 atoms): 213 to 453 s each on 16 vCPUs (AMD EPYC, Intel Xeon).", "r²SCAN optical spectrum in VASP, 4 runs (97 to 102 atoms): 479 to 791 s each on 16 vCPUs (AMD EPYC, Intel Xeon)."]}